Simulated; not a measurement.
{"formula": "In8Bi", "space_group": "I4/mmm", "property": "plasma frequency and Fermi velocity", "method": {"name": "r²SCAN", "program": "The DFT code and BoltzTraP2 26.3.1", "known_error": "In our tests on 28 metals, its plasma frequencies missed the measured ones by 13% in the median and were mostly too high, most of all in the magnets Fe and FeSn, at 1.7 and 2.6 times the measured."}, "notes": ["BoltzTraP2 interpolated the bands from 4001 irreducible k-points. The sums over the Fermi surface are at 300 K, without spin–orbit coupling. The plasma frequency is Drude's, unscreened. All electrons are taken to have one mean free path λ, which isn't calculated. Correlations that make electrons heavier are left out."], "structure": {"cell": {"a": 9.547, "c": 5.398}, "sites": [["In", "8h", 0.333, 0.333, 0], ["In", "8i", 0.3377, 0, 0], ["Bi", "2a", 0, 0, 0]], "relaxed_in": "r²SCAN", "starting_structure": "a calculated one from the Alexandria database"}, "values": {"plasma_frequency_eV": 7.72, "rms_fermi_velocity_1e5_m_per_s": 12.1, "resistivity_times_mean_free_path_1e-16_ohm_m2": 10.6, "lowest_plasma_frequency_eV": 7.64, "highest_plasma_frequency_eV": 7.88, "resistivity_times_mean_free_path_along_best_axis_1e-16_ohm_m2": 10.1, "resistivity_times_mean_free_path_along_worst_axis_1e-16_ohm_m2": 10.8}, "ground_state": {"method": "r²SCAN", "program": "dft", "energy_above_hull_meV_per_atom": 58, "magnetic_order": "none"}, "notes_on_the_results": {"notes": ["The plasma frequency is 7.64 eV in the ab plane and 7.88 along c, with a root mean square of 7.72. On their own k-mesh, these sums have 0.43 states per eV and atom at the Fermi level.", "The resistivity times λ is 10.8 × 10⁻¹⁶ Ω m² in the ab plane and 10.1 along c, with a harmonic mean of 10.6."]}, "run_times": {"this_property": ["r²SCAN single point with band energies (9 atoms, 160 k-points, bands at 42 k-points): 15 s on 4 vCPUs (AMD EPYC).", "r²SCAN single point with band energies, 11 runs (9 atoms, 160 k-points): from 5 s (bands at 94 k-points) to 47 s (bands at 2,001 k-points) on 16 vCPUs (AMD EPYC), summing to 4.0 min.", "BoltzTraP2, band interpolation and Boltzmann transport, 5 runs (9 atoms, 5 bands): from 10 s (236 irreducible k-points) to 24 s (1,503 irreducible k-points) on 4 vCPUs (AMD EPYC), summing to 68 s.", "BoltzTraP2, band interpolation and Boltzmann transport (9 atoms, 5 bands, 4,001 irreducible k-points): 2.1 min on 32 vCPUs (AMD EPYC).", "Together these used 2.3 vCPU-hours."]}}